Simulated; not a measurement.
{"formula": "La3Si2O7Cl3", "space_group": "P2_1", "property": "orbital make-up of the electronic states", "method": {"name": "r²SCAN, with Löwdin's projections of the states", "program": "our DFT code", "known_error": "In our tests on 61 crystals, our DFT code and VASP agreed within 0.05 eV on a centre and 1 point on a share nine times in ten, but another choice of orbitals often changes a share by 10 to 60% of itself, and typically moves a centre by 0.1 eV, or by 0.3 for an early metal's d and 0.7 for a metal's p."}, "notes": ["Our DFT code projects the states on free atoms' orbitals, made orthogonal by Löwdin's method, and our own script averages over energy, so counts and shares are approximate.", "A shell's centre is the mean energy of the middle 80% of its filled states, over all its element's atoms, and its marks are the means around their 10% and 90% points. Its count includes its share of the bonds, so a formally empty shell has one too.", "What a shell has below the lowest energy that is counted, as in the 2s bands of N, O and F, is left out, so its count can be short.", "Energies are from the valence-band top, and states are counted down to −12 eV. A shell may have gaps between its marks, so its centre is a mean and needn't be a level. Weight in a distant band can pull a mark far out, and the centre too.", "The shares of the highest filled and the lowest empty state are means over any states that are degenerate with them. Those within 0.3 eV can differ, since a flatter band nearby can outweigh that state.", "The rest of the states lies in shells that aren't named, such as most elements' outer s, or in no orbital, as between the atoms. Most metals' empty p shells aren't projected on, so their neighbours' counts and shares take in part of that weight.", "The d shell of La is wide enough to take in part of the neighbours' states, so its weight in the filled states can be too high.", "The f shell of La is empty in the free atom, so its count is mixed in from other states, and its weight in the filled states depends much on the projection.", "r²SCAN puts the empty f levels of La too low, so their share of the lowest empty states can be too high.", "The remaining notes are on the crystal's structure and ground state.", "The gap in r²SCAN is typically 20 to 30% too narrow, by our tests."], "values": {"filled_shells": {"La 5d": {"electrons_per_atom": 1.1, "centre_eV": -2.37, "lower_mark_eV": -4.3, "upper_mark_eV": -0.8}, "La 4f": {"electrons_per_atom": 0.2, "centre_eV": -1.49, "lower_mark_eV": -3.6, "upper_mark_eV": -0.4}, "Si 3p": {"electrons_per_atom": 0.9, "centre_eV": -3.85, "lower_mark_eV": -6.0, "upper_mark_eV": -2.1}, "O 2p": {"electrons_per_atom": 5.0, "centre_eV": -2.2, "lower_mark_eV": -4.8, "upper_mark_eV": -0.5}, "Cl 3p": {"electrons_per_atom": 5.4, "centre_eV": -1.32, "lower_mark_eV": -2.7, "upper_mark_eV": -0.3}}, "shares_within_0.3_eV_of_the_valence_band_top_percent": {"Cl 3p": 48, "O 2p": 48, "La 5d": 1, "La 4f": 1, "the rest": 2}, "shares_within_0.3_eV_of_the_conduction_band_bottom_percent": {"La 4f": 96, "La 5d": 2, "the rest": 1}, "shares_of_the_highest_filled_state_percent": {"O 2p": 51, "Cl 3p": 45, "La 4f": 1, "La 5d": 1, "the rest": 2}, "shares_of_the_lowest_empty_state_percent": {"La 4f": 93, "La 5d": 5, "O 2p": 1, "the rest": 1}}, "structure": {"cell": {"a": 5.382, "b": 12.168, "c": 7.929, "beta": 108.82}, "sites": [["La", "2a", 0.0229, 0, 0.4213], ["La", "2a", 0.2878, 0.9745, 0.9707], ["La", "2a", 0.4359, 0.2535, 0.2999], ["Si", "2a", 0.217, 0.6611, 0.9347], ["Si", "2a", 0.3903, 0.5494, 0.3156], ["O", "2a", 0.0884, 0.1226, 0.129], ["O", "2a", 0.1008, 0.5075, 0.3072], ["O", "2a", 0.2698, 0.7876, 0.9021], ["O", "2a", 0.359, 0.5935, 0.811], ["O", "2a", 0.377, 0.6219, 0.1381], ["O", "2a", 0.4125, 0.9487, 0.6966], ["O", "2a", 0.4474, 0.1112, 0.5031], ["Cl", "2a", 0.0122, 0.75, 0.4937], ["Cl", "2a", 0.1593, 0.3743, 0.9405], ["Cl", "2a", 0.4583, 0.8803, 0.3362]], "relaxed_in": "r²SCAN", "starting_structure": "a measured one from the Crystallography Open Database"}, "ground_state": {"method": "r²SCAN", "program": "our DFT code", "energy_above_hull_meV_per_atom": 0, "magnetic_order": "none"}, "run_times": {"this_property": ["Our DFT code, r²SCAN single point with density of states (30 atoms, 60 k-points, 440-point k-mesh for the density of states): 3.7 min on 16 vCPUs (AMD EPYC)."]}}